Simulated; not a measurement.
{"material": "amorphous SiO₂/largely crystalline HfO₂ with an oxide layer of 75% V and 25% Ti", "family": "dipole layers between amorphous silica and largely crystalline hafnia", "design": {"dopant": "V", "codopant": "Ti", "share": 25}, "added_cations_1e14_per_cm2": {"Ti": 1.81, "V": 5.44}, "method": "Learned potentials made this structure. NEP89 quenched the two films, and PET-MAD relaxed them, and then, with every mass set to 25 u, melted the middle of the stack at 5000 K, held it at 3200 K for 4.5 ps, cooled it to 1400 K in 9 ps and then to 100 K, and relaxed it. r²SCAN at 500 eV (PAW, Γ point, dipole correction) then relaxed it for up to 12 steps, towards 0.12 eV/Å. Atoms tagged 0 stayed where the potentials put them, and those tagged 2 moved as one body. The undoped stacks' and crystalline oxides' values were calculated beforehand in the DFT code, with the same PAW files. A threshold shift is the vacuum step of a blank, which is the same stack with a layer of HfO₂, less this stack's.", "check_against_measurements": "This method missed its check: for six elements, differences between mean shifts were 0.32 V off, where 0.25 was allowed and predicting no change gives 0.44. That supports a large change's direction, and not its size. The other quantities are unchecked. Measured with Ti alone, in other stacks: about +0.25 V for 1 nm of its oxide (Maeng et al., Applied Physics Letters 96, 082905, 2010). No measured shift was compared for V.", "limits": "There is no silicon channel, gate metal or fixed charge, and the layer was put at the interface by hand. The potentials have no explicit long-range electrostatics. PET-MAD's energies favour large dipoles more than r²SCAN's do, so it probably exaggerates differences between layers. The slab's free faces can set its gap. The melt's height is fixed by an assumed volume for each oxide, which the added thickness mostly repeats.", "note": "This is one small glass. Its step scatters from glass to glass by 0.6 to 1.2 V, depending on the layer, so only the mean of many is a prediction. A state's shares are as the DFT code divides it among the atoms, and another division would give other shares.", "zero_of_the_shifts": "The blank only adds HfO₂ to HfO₂, which should shift nothing, yet its vacuum step lies 0.26 ± 0.05 V from that of the stack with no layer, for an unknown cause. So the zero of these shifts is unsure by about that much, and those from the blank were mostly more negative than the measured ones. This layer's mean shift is negative from the blank and positive from the stack with no layer, so the calculation doesn't show which way it moves a threshold.", "threshold_shift_of_all_cells_V": {"mean": -0.222, "standard_error": 0.061, "cells": 125, "mean_from_the_stack_with_no_layer": 0.061}, "r2SCAN": {"vacuum_step_hafnia_less_silica_eV": -0.667, "slab_gap_eV": 2.004, "highest_filled_state_shares": {"O": 0.94, "Si": 0.0, "Hf": 0.04, "V": 0.02, "Ti": 0.0}, "lowest_empty_state_shares": {"O": 0.26, "Si": 0.01, "Hf": 0.0, "V": 0.72, "Ti": 0.01}, "threshold_shift_V": -0.301, "largest_force_left_eV_per_angstrom": 0.109, "dopants": {"Ti": {"effective_coordination_number": 4.1, "oxygen_bond_angstrom": 1.838, "share_of_its_oxygens_on_Si": 0.33, "share_of_its_oxygens_on_Hf": 0.33}, "V": {"effective_coordination_number": 3.9, "oxygen_bond_angstrom": 1.724, "share_of_its_oxygens_on_Si": 0.23, "share_of_its_oxygens_on_Hf": 0.41}}, "Si_O_Si_bridges": 43, "oxygens_on_one_Si": 10, "O_O_bonds": 0}, "structure_from_the_learned_potentials": {"cell_angstrom": [10.5, 10.5, 30.0], "elements": "O O O Si O O Si O O Si Si Si O O Si Si O Si O Si O Si Si Si O O Si O Si O O O Si Si O O Si O O Si O O Si O O O O O O O O O O Si O Si Si O O Si O O O O O O O O Si O O O O Hf Hf O O O O O O O O Hf Hf O O Hf O O O Hf O O O O Hf Hf O O O O Hf O Hf O O O Hf O Hf Hf O O O O O Hf Hf Hf O O O Hf Hf O O Hf O Hf O O O Hf O Hf O O O O Hf O Hf O O V O V O O O O O Ti O O O O O V V V O O O V O O Ti O O", "tags": "011011110011110001000010000011011101011110111101000011001110011110001010212112212221211212111111112222111222212212111221122122111222221121122211111111111111111111111111111", "positions_angstrom": [[9.99, 1.163, 5.452], [7.497, 0.016, 11.467], [9.838, 5.079, 11.983], [6.334, 0.602, 7.242], [0.034, 8.357, 9.335], [3.201, 5.933, 13.03], [6.636, 1.318, 12.047], [0.902, 9.608, 11.408], [8.33, 4.993, 7.945], [7.31, 4.896, 9.209], [0.083, 1.701, 9.345], [4.575, 8.464, 10.076], [8.962, 7.982, 11.171], [0.114, 2.933, 10.42], [10.016, 8.405, 7.833], [2.273, 7.023, 7.062], [2.165, 5.665, 6.164], [7.35, 7.501, 10.948], [5.89, 4.426, 8.528], [10.462, 2.546, 6.241], [2.137, 4.033, 8.233], [7.879, 7.685, 6.019], [2.666, 6.402, 11.591], [8.198, 4.75, 6.328], [9.816, 9.944, 7.332], [5.176, 10.099, 6.69], [4.969, 8.501, 6.912], [7.59, 0.715, 6.224], [3.849, 4.714, 13.922], [7.145, 6.407, 9.774], [8.616, 7.689, 7.456], [0.253, 7.037, 19.46], [9.868, 4.361, 10.512], [0.121, 8.251, 10.927], [2.608, 6.528, 8.587], [5.358, 5.002, 14.452], [9.007, 10.452, 6.007], [8.271, 4.12, 10.251], [2.504, 5.041, 10.707], [7.642, 0.715, 9.963], [2.558, 1.112, 11.926], [3.49, 7.952, 6.468], [3.832, 8.574, 17.258], [0.842, 5.93, 16.872], [9.205, 0.907, 9.666], [5.083, 1.084, 12.378], [8.546, 9.016, 5.255], [6.769, 2.015, 10.532], [6.987, 0.029, 8.607], [0.841, 7.789, 7.111], [8.214, 6.169, 5.485], [1.482, 3.083, 5.88], [3.819, 7.298, 10.9], [3.684, 1.712, 12.926], [6.249, 7.796, 6.174], [5.566, 3.624, 7.129], [1.839, 5.23, 9.256], [10.143, 9.096, 20.771], [1.424, 0.816, 9.56], [2.477, 4.132, 6.649], [10.492, 2.224, 7.824], [3.312, 10.005, 16.655], [6.082, 8.508, 10.78], [3.503, 9.728, 10.27], [2.89, 4.643, 15.233], [5.664, 2.043, 7.442], [4.088, 3.887, 6.501], [4.992, 8.235, 8.501], [2.138, 0.023, 10.799], [6.736, 4.058, 6.081], [0.21, 5.331, 9.489], [9.41, 3.754, 5.898], [3.505, 0.345, 22.731], [9.014, 0.33, 20.571], [2.092, 5.602, 23.216], [9.783, 4.729, 18.927], [2.386, 9.048, 21.061], [8.713, 2.103, 24.696], [8.715, 9.099, 24.697], [2.155, 5.997, 20.984], [0.977, 0.352, 22.931], [6.228, 3.853, 22.931], [0.656, 9.103, 24.743], [3.811, 7.433, 20.599], [10.009, 0.351, 24.323], [10.323, 0.336, 19.032], [5.087, 0.353, 19.014], [2.094, 9.102, 23.216], [8.166, 7.707, 18.836], [8.714, 5.603, 24.698], [7.798, 3.166, 18.783], [8.723, 3.883, 20.572], [7.52, 2.134, 21.094], [5.425, 8.7, 17.431], [7.731, 5.63, 21.039], [8.582, 8.086, 16.141], [1.063, 9.202, 19.212], [6.265, 1.923, 19.463], [8.757, 7.346, 22.738], [3.463, 9.099, 24.689], [8.757, 0.347, 22.74], [0.655, 2.103, 24.744], [8.998, 3.484, 17.237], [4.968, 9.089, 20.762], [9.663, 7.0, 17.506], [6.229, 0.354, 22.93], [3.504, 3.849, 22.733], [0.976, 3.852, 22.928], [4.757, 7.352, 24.318], [10.264, 5.271, 21.278], [7.345, 9.103, 23.224], [2.092, 2.103, 23.216], [0.257, 2.689, 17.523], [5.903, 2.102, 24.744], [4.842, 2.014, 20.929], [7.067, 3.292, 16.016], [3.438, 1.14, 14.421], [4.756, 0.351, 24.316], [10.009, 3.851, 24.322], [1.011, 1.993, 19.202], [2.329, 2.021, 21.079], [0.978, 7.351, 22.93], [6.23, 7.353, 22.933], [3.661, 3.651, 20.632], [4.757, 3.851, 24.317], [5.904, 5.601, 24.745], [7.624, 9.007, 21.065], [6.362, 9.07, 19.181], [4.538, 5.451, 20.711], [7.344, 2.103, 23.223], [3.462, 2.1, 24.686], [3.464, 5.603, 24.688], [0.657, 5.601, 24.742], [10.009, 7.351, 24.322], [3.519, 5.6, 18.196], [8.921, 7.411, 20.671], [3.506, 7.347, 22.731], [7.578, 0.288, 19.153], [7.299, 1.982, 13.384], [8.754, 3.85, 22.74], [7.344, 5.602, 23.225], [5.903, 9.104, 24.744], [3.688, 0.269, 20.579], [5.999, 5.539, 17.254], [10.042, 2.261, 20.601], [9.022, 8.866, 14.718], [1.863, 3.958, 19.514], [0.811, 5.41, 19.99], [7.202, 6.621, 12.33], [5.524, 7.074, 19.365], [5.873, 0.937, 15.896], [3.611, 2.178, 16.946], [5.127, 3.662, 19.059], [2.552, 5.839, 16.55], [9.478, 7.358, 13.724], [8.587, 5.352, 16.572], [2.306, 0.4, 19.102], [3.346, 7.431, 16.202], [7.714, 10.099, 14.437], [5.137, 5.474, 18.699], [4.072, 0.951, 16.049], [8.72, 6.023, 12.982], [10.374, 9.642, 14.895], [3.062, 8.26, 18.709], [1.175, 7.131, 11.51], [7.395, 1.217, 15.033], [3.755, 3.329, 13.039], [8.137, 5.005, 14.107], [6.834, 4.936, 15.624], [0.352, 8.572, 17.52], [8.713, 1.573, 15.946]]}, "structure_after_r2SCAN": {"cell_angstrom": [10.5, 10.5, 30.0], "elements": "O O O Si O O Si O O Si Si Si O O Si Si O Si O Si O Si Si Si O O Si O Si O O O Si Si O O Si O O Si O O Si O O O O O O O O O O Si O Si Si O O Si O O O O O O O O Si O O O O Hf Hf O O O O O O O O Hf Hf O O Hf O O O Hf O O O O Hf Hf O O O O Hf O Hf O O O Hf O Hf Hf O O O O O Hf Hf Hf O O O Hf Hf O O Hf O Hf O O O Hf O Hf O O O O Hf O Hf O O V O V O O O O O Ti O O O O O V V V O O O V O O Ti O O", "tags": "011011110011110001000010000011011101011110111101000011001110011110001010212112212221211212111111112222111222212212111221122122111222221121122211111111111111111111111111111", "positions_angstrom": [[9.99, 1.163, 5.452], [7.495, -0.113, 11.422], [9.774, 4.921, 12.031], [6.334, 0.602, 7.242], [-0.018, 8.302, 9.346], [3.13, 5.782, 13.052], [6.617, 1.144, 12.067], [0.884, 9.54, 11.392], [8.33, 4.993, 7.945], [7.31, 4.896, 9.209], [0.083, 1.657, 9.332], [4.56, 8.388, 10.09], [8.947, 7.951, 11.225], [0.118, 2.876, 10.415], [10.016, 8.405, 7.833], [2.273, 7.023, 7.062], [2.165, 5.665, 6.164], [7.353, 7.453, 10.997], [5.89, 4.426, 8.528], [10.462, 2.546, 6.241], [2.137, 4.033, 8.233], [7.879, 7.685, 6.019], [2.646, 6.327, 11.621], [8.198, 4.75, 6.328], [9.816, 9.944, 7.332], [5.176, 10.099, 6.69], [4.969, 8.501, 6.912], [7.59, 0.715, 6.224], [3.679, 4.514, 13.95], [7.17, 6.395, 9.787], [8.616, 7.689, 7.456], [-0.21, 6.371, 19.518], [9.854, 4.293, 10.524], [0.092, 8.183, 10.941], [2.608, 6.528, 8.587], [5.15, 4.795, 14.568], [9.007, 10.452, 6.007], [8.261, 4.068, 10.216], [2.509, 4.997, 10.69], [7.65, 0.674, 9.972], [2.531, 1.025, 11.876], [3.49, 7.952, 6.468], [3.464, 8.054, 17.322], [0.431, 5.332, 16.916], [9.206, 0.869, 9.657], [5.056, 0.925, 12.368], [8.546, 9.016, 5.255], [6.792, 1.949, 10.612], [6.987, 0.029, 8.607], [0.841, 7.789, 7.111], [8.214, 6.169, 5.485], [1.482, 3.083, 5.88], [3.809, 7.229, 10.942], [3.648, 1.53, 12.926], [6.249, 7.796, 6.174], [5.566, 3.624, 7.129], [1.828, 5.224, 9.26], [9.712, 8.41, 20.89], [1.404, 0.739, 9.52], [2.477, 4.132, 6.649], [10.492, 2.224, 7.824], [3.128, 9.517, 16.622], [6.054, 8.428, 10.817], [3.47, 9.64, 10.24], [2.597, 4.318, 15.144], [5.664, 2.043, 7.442], [4.088, 3.887, 6.501], [4.992, 8.235, 8.501], [2.112, -0.061, 10.76], [6.736, 4.058, 6.081], [0.199, 5.295, 9.525], [9.41, 3.754, 5.898], [3.056, -0.354, 22.832], [8.591, -0.355, 20.692], [1.644, 4.903, 23.317], [9.384, 4.025, 19.066], [1.96, 8.373, 21.15], [8.265, 1.404, 24.796], [8.267, 8.4, 24.798], [1.673, 5.449, 21.035], [0.529, -0.347, 23.031], [5.78, 3.154, 23.032], [0.207, 8.404, 24.843], [3.39, 6.773, 20.69], [9.56, -0.348, 24.424], [9.919, -0.327, 19.178], [4.687, -0.329, 19.111], [1.645, 8.403, 23.317], [7.769, 7.086, 18.908], [8.266, 4.904, 24.799], [7.416, 2.453, 18.829], [8.29, 3.191, 20.678], [7.085, 1.457, 21.185], [5.06, 8.038, 17.51], [7.295, 4.932, 21.123], [8.275, 7.595, 16.161], [0.668, 8.563, 19.345], [5.861, 1.242, 19.546], [8.308, 6.647, 22.839], [3.015, 8.401, 24.79], [8.308, -0.352, 22.84], [0.206, 1.404, 24.844], [8.687, 2.894, 17.365], [4.554, 8.412, 20.875], [9.295, 6.482, 17.566], [5.781, -0.345, 23.031], [3.055, 3.15, 22.834], [0.527, 3.153, 23.029], [4.308, 6.653, 24.418], [9.836, 4.617, 21.404], [6.896, 8.404, 23.324], [1.643, 1.404, 23.316], [-0.079, 2.063, 17.659], [5.454, 1.403, 24.845], [4.44, 1.308, 21.03], [6.832, 2.798, 15.886], [3.358, 0.838, 14.366], [4.308, -0.348, 24.417], [9.56, 3.152, 24.423], [0.593, 1.333, 19.356], [1.915, 1.327, 21.181], [0.53, 6.652, 23.03], [5.781, 6.654, 23.033], [3.267, 2.943, 20.757], [4.308, 3.153, 24.418], [5.455, 4.902, 24.846], [7.188, 8.305, 21.166], [5.952, 8.396, 19.287], [4.032, 4.784, 20.787], [6.895, 1.404, 23.323], [3.013, 1.401, 24.787], [3.015, 4.904, 24.788], [0.208, 4.902, 24.843], [9.56, 6.652, 24.423], [3.121, 4.963, 18.183], [8.489, 6.728, 20.764], [3.057, 6.649, 22.832], [7.175, -0.398, 19.266], [7.269, 1.667, 13.463], [8.305, 3.151, 22.84], [6.896, 4.904, 23.325], [5.455, 8.405, 24.845], [3.284, -0.416, 20.675], [5.665, 4.813, 17.397], [9.612, 1.581, 20.744], [8.865, 8.502, 14.862], [1.456, 3.308, 19.693], [0.373, 4.751, 20.106], [7.192, 6.51, 12.338], [5.111, 6.388, 19.471], [5.686, 0.401, 15.868], [3.518, 1.673, 16.958], [4.731, 3.006, 19.196], [2.15, 5.338, 16.581], [9.43, 7.105, 13.785], [8.25, 4.804, 16.715], [1.911, -0.232, 19.184], [2.876, 6.958, 16.268], [7.612, 9.731, 14.402], [4.714, 4.804, 18.778], [3.893, 0.461, 16.009], [8.617, 5.79, 13.065], [10.178, 9.27, 15.246], [2.703, 7.72, 18.778], [1.154, 7.06, 11.521], [7.216, 0.812, 15.073], [3.705, 3.141, 13.048], [7.949, 4.809, 14.176], [6.61, 4.487, 15.717], [0.039, 7.985, 17.607], [8.463, 1.052, 16.112]]}, "run_times": ["melt and quench of 2 cells with the learned potential PET-MAD, 64 runs (171 atoms): 2,806 to 5,474 s each on 4 vCPUs (AMD EPYC, Intel Xeon).", "r²SCAN relaxation, 127 runs (171 atoms): 115 to 875 s each on 16 vCPUs (AMD EPYC, Intel Xeon).", "HSE06 single point, 4 runs (171 atoms): 516 to 1,240 s each on 16 vCPUs (AMD EPYC, Intel Xeon)."]}